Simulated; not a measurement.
{"formula": "PdPt12In3", "space_group": "P4/mmm", "property": "relaxed structure and formation energy", "method": {"name": "r²SCAN", "program": "our DFT code", "known_error": "On alloys and other crystals with few anions or none in our tests, it missed measured formation enthalpies by 0.05 eV per atom and volumes by 1.5% on average. Its competing phases and elements may have used any of our builds. Put on one zero, their energies agreed within 0.13 meV per atom in nine of ten, but about one magnetic run in fifty ended in another state."}, "notes": ["A learned potential took the relaxation's first steps, and DFT finished it. No distortion of lower symmetry was looked for, except any that an order of spins or orbitals brings, so the crystal may be unstable against one.", "The values with spin–orbit coupling rest on a further run, with no atom moved. All the others leave it out. In our tests on six compounds, our DFT code and VASP differed by 0.01 eV per atom on average in the coupling's effect on the formation energy.", "The hull is built from a list of measured and predicted phases of these elements, in the same method. Most of those were relaxed by a learned potential and then loosely by DFT, which in a few left the potential's cell as it was.", "In our tests the cohesive energies of 22 transition metals missed by 0.4 eV per atom on average, and a compound carries its elements' errors in proportion.", "The states at the Fermi level are averaged over about 0.1 eV.", "A label such as Pt1 counts that element's sites, in the structure's order.", "The formation energy is relative to fcc Pd (ferromagnetic in r²SCAN, unlike the real metal; the moments lower that metal by about 10 meV per Pd atom), fcc Pt and tetragonal In.", "Our list of phases has no other structure of this formula, so none was compared."], "values": {"formation_energy_eV_per_atom": -0.329, "energy_above_hull_meV_per_atom": 6, "cohesive_energy_eV_per_atom": 5.3, "band_gap_eV": 0.0, "states_at_fermi_level_per_eV_per_atom": 0.89, "unenhanced_sommerfeld_coefficient_mJ_per_K2_per_mol_of_atoms": 2.09, "density_g_per_cm3": 18.2, "volume_Å3_per_atom": 15.92, "magnetic_order": "none", "formation_energy_with_spin_orbit_eV_per_atom": -0.304, "band_gap_with_spin_orbit_eV": 0.0, "states_at_fermi_level_with_spin_orbit_per_eV_per_atom": 0.81, "dimensions_of_bonding": 3, "is_polar": false, "nearest_neighbours_Å": {"Pd–Pt": 2.78, "Pt–Pt": 2.78, "Pt–In": 2.83}, "neighbours": {"Pd": "12 Pt (8 at 2.78 and 4 at 2.83 Å) [cuboctahedron]", "Pt1": "8 Pt at 2.78 Å and 4 Pd at 2.83 Å [cuboctahedron]", "Pt2, Pt3 and Pt5": "4 In at 2.83 to 2.84 Å and 8 Pt at 2.82 to 2.84 Å [cuboctahedron]", "Pt4": "2 Pd at 2.78 Å, 8 Pt (2 at 2.78, 2 at 2.82 and 4 at 2.83 Å) and 2 In at 2.83 Å [cuboctahedron]", "In1 and In2": "12 Pt at 2.83 to 2.84 Å [cuboctahedron]"}, "shortest_distances_of_other_pairs_Å": {"Pd–In": 3.93}, "lowest_mixture_of_other_formulas": [{"formula": "Pt3In", "space_group": "Pm-3m", "share_of_atoms": 0.625, "formation_energy_eV_per_atom": -0.433, "structure_is_from": "the Materials Project"}, {"formula": "Pd2Pt6In", "space_group": "P4_2/mnm", "share_of_atoms": 0.281, "formation_energy_eV_per_atom": -0.23, "structure_is_by_analogy": true}, {"formula": "Pt", "share_of_atoms": 0.094}], "energy_above_that_mixture_meV_per_atom": 6}, "structure": {"cell": {"a": 4.004, "c": 15.892}, "sites": [["Pd", "1a", 0, 0, 0], ["Pt", "1c", 0.5, 0.5, 0], ["Pt", "1d", 0.5, 0.5, 0.5], ["Pt", "2h", 0.5, 0.5, 0.2469], ["Pt", "4i", 0, 0.5, 0.1217], ["Pt", "4i", 0, 0.5, 0.3733], ["In", "1b", 0, 0, 0.5], ["In", "2g", 0, 0, 0.2472]], "relaxed_in": "r²SCAN", "before_relaxation": {"source": "a calculated one from the Alexandria database", "space_group": "P4/mmm", "cell": {"a": 4.041, "c": 15.986}, "sites": [["Pd", "1a", 0, 0, 0], ["Pt", "1c", 0.5, 0.5, 0], ["Pt", "1d", 0.5, 0.5, 0.5], ["Pt", "2h", 0.5, 0.5, 0.2468], ["Pt", "4i", 0, 0.5, 0.1216], ["Pt", "4i", 0, 0.5, 0.3733], ["In", "1b", 0, 0, 0.5], ["In", "2g", 0, 0, 0.2473]]}}, "notes_on_the_results": {"notes": ["The relaxed crystal is itself among the listed phases, one from Alexandria.", "No lower state came from starting with parallel or opposed spins."]}, "run_times": {"relaxation_and_ground_state": ["The learned potential PET-MAD, first guess at the structure, which DFT may not use (16 atoms): 12 s on 4 vCPUs (AMD EPYC).", "Our DFT code, r²SCAN single point, 3 runs (16 atoms): from 22 s (32 k-points, spin-polarised) to 23 s (243 k-points, light settings) on 4 vCPUs (Intel Xeon), summing to 67 s.", "Our DFT code, r²SCAN single point, 18 runs: from 10 s to 49 s (both of those: 16 atoms, 243 k-points, spin-polarised, light settings) on 16 vCPUs, summing to 5.3 min.", "Our DFT code, r²SCAN relaxation (16 atoms, 196 k-points, 4 steps): 12 s on 16 vCPUs (Intel Xeon).", "Our DFT code, r²SCAN single point with band energies (16 atoms, 196 k-points, bands at 103 k-points): 18 s on 16 vCPUs (Intel Xeon).", "Our DFT code, r²SCAN single point with density of states (16 atoms, 98 k-points, 784-point k-mesh for the density of states): 21 s on 16 vCPUs (Intel Xeon).", "Our DFT code, r²SCAN+SOC single point with density of states (16 atoms, 98 k-points, 784-point k-mesh for the density of states): 30 s on 16 vCPUs (AMD EPYC).", "Together these used 1.9 vCPU-hours."]}}